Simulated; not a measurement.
{"formula": "PtSe2", "space_group": "R-3m", "property": "spin–orbit splittings at the band edges", "method": {"name": "r²SCAN with spin–orbit coupling", "program": "dft", "known_error": "In our tests on 11 semiconductors with no atom heavier than tellurium, r²SCAN's split-off energies were typically 5% under the measured ones (in Carrier and Wei, arXiv:cond-mat/0403409), while its gaps are usually too narrow, and its spin splittings have had only one test against measurement (Sakano et al., arXiv:1205.3005)."}, "notes": ["The bands, and so the gap, were made self-consistent with spin–orbit coupling, with no atom moved.", "The crystal has an inversion, which with time reversal keeps every level twofold, so no band's spins are split.", "Coordinates of k are in the reciprocal axes of the conventional cell."], "caution": "The crystal's structure or ground state is in some doubt; see the notes after the results.", "values": {"r²SCAN_gap_without_the_coupling_eV": 0.2, "r²SCAN_gap_with_the_coupling_eV": 0.2, "valence_top_at": "Γ", "conduction_bottom_at": "near k = (0, 0.27, 1.14)", "valence_spin_splitting_meV": 0, "valence_spin_splitting_coefficient_α_eV_Å": 0, "conduction_spin_splitting_meV": 0, "conduction_spin_splitting_coefficient_α_eV_Å": 0}, "measured": ["Measured on PtSe2 (1T, P-3m1): band gap 0.62 eV (film, bilayer, scanning tunneling spectroscopy)."], "structure": {"cell": {"a": 3.708, "c": 33.216}, "sites": [["Pt", "6c", 0, 0, 0.0804], ["Se", "6c", 0, 0, 0.2132], ["Se", "6c", 0, 0, 0.3745]], "relaxed_in": "r²SCAN+rVV10", "starting_structure": "a calculated one from the Open Quantum Materials Database"}, "ground_state": {"method": "r²SCAN+rVV10", "program": "dft", "energy_above_hull_meV_per_atom": 5, "magnetic_order": "none"}, "notes_on_the_results": {"notes": ["Without the coupling, neither edge is a threefold level that lies clear of the other bands, so no split-off energy is given.", "The remaining notes are on the crystal's structure and ground state.", "The crystal lies 5 meV per atom above another structure of this formula, a measured one (COD 1539198) in space group P-3m1.", "In r²SCAN+rVV10, a gap as narrow as this crystal's is often half the real one, or less."]}, "run_times": {"this_property": ["r²SCAN single point, 2 runs (6 atoms): 5 s (100 k-points) and 7 s (432 k-points) on 4 vCPUs (AMD EPYC).", "r²SCAN single point with band energies, 4 runs (6 atoms, 196 k-points): from 6 s (bands at 24 k-points) to 10 s (bands at 111 k-points) on 4 vCPUs (AMD EPYC), summing to 29 s.", "r²SCAN+SOC single point with band energies (6 atoms, 121 k-points, with a search for the band edges over many further k-points): 9 s on 16 vCPUs (AMD EPYC).", "Together these used 5.1 vCPU-minutes."]}}